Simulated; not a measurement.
{"formula": "Ga7AlP8", "space_group": "F-43m", "property": "point defect", "of": {"defect": "interstitial P"}, "method": {"name": "HSE06 supercell at one k-point, with the atoms held where r²SCAN left them after a search in PBEsol, and corrected for its size", "program": "VASP 6.6.1, with our DFT code for the band gap and the permittivities, and pydefect 0.10.1 for the correction", "known_error": "This sort of defect wasn't checked systematically, but donors' levels deeper than 0.1 eV were 0.3 eV from measured ones on average, and anion vacancies' 0.5 eV."}, "notes": ["Each charge's spin was chosen in PBEsol, at a k-point that splits degenerate levels, so a higher one may be the true one. Only its likeliest places were calculated, so a lower one may have been missed. Only the nearest neighbours are listed, so longer bonds may be left out.", "The remaining notes are on the crystal's structure and ground state.", "The gap in r²SCAN is typically 20 to 30% too narrow, by our tests."], "caution": "Some of these results are doubtful; see the notes after them.", "structure": {"cell": {"a": 10.912}, "sites": [["Ga", "4a", 0, 0, 0], ["Ga", "24g", 0.0001, 0.25, 0.25], ["Al", "4b", 0.5, 0.5, 0.5], ["P", "16e", 0.375, 0.375, 0.375], ["P", "16e", 0.875, 0.875, 0.875]], "relaxed_in": "r²SCAN", "starting_structure": "an ordered model of a disordered alloy, made by putting other elements into a structure from the Materials Project or the Crystallography Open Database and relaxing it with the learned potential PET-OMat"}, "values": {"host_band_gap_eV": 2.27, "stable_charges": [1, 0, -1], "transition_levels": [{"charges": "+1/0", "above_valence_band_eV": 1.06, "below_conduction_band_eV": 1.21}, {"charges": "0/-1", "above_valence_band_eV": 1.28, "below_conduction_band_eV": 0.99}]}, "ground_state": {"method": "r²SCAN", "program": "our DFT code", "energy_above_hull_meV_per_atom": 2, "magnetic_order": "none"}, "notes_on_the_results": {"notes": ["Charges from +1 to −3 were calculated, in a supercell of 64 atoms whose images lie 10.9 Å apart. There, at one mean-value k-point, away from Γ, VASP relaxed 17 defect structures with PBEsol, and then, with r²SCAN, the best at each charge that the defect held. A relaxation stops, often at its first step in the second functional, once it is predicted to gain under 4 meV more in the first or 8 meV in the second, and that gain is counted. One that runs out of steps may have up to 50 meV left. The size correction (after Kumagai and Oba) uses a static permittivity of 11.2.", "VASP then ran HSE06 on three of the defect's structures and on the perfect cell, with the atoms held. Those are the states that were stable in r²SCAN or might become so, and the hybrid hasn't tested any other charge. The valence-band top is the perfect cell's highest level, moved by r²SCAN's step from its k-point to the true top, and the gap of 2.3 eV is HSE06's by our DFT code.", "As the Fermi level rises through the gap, the defect's charge goes from +1 to 0, then −1. (+1/0) lies 1.06 eV above the valence-band top and 1.21 eV below the conduction-band bottom. (0/−1) lies 1.28 eV above the valence-band top and 0.99 eV below the conduction-band bottom.", "Counting from the valence-band top, the study from r²SCAN's energies, in the same gap, has (+1/0) at 0.95 eV; (0/−1) at 1.29 eV.", "At a charge of −1, it has 2 Ga at 2.22 to 2.43 Å, 1 P at 2.22 Å and 1 Al at 2.40 Å, and one P atom has moved 1.2 Å away from it. At a charge of 0, with one unpaired electron and 62% of the atoms' spin on two P, it has 1 P at 2.14 Å, 2 Ga at 2.26 to 2.51 Å and 1 Al at 2.45 Å, and one P atom has moved 1.2 Å away from it. At a charge of +1, it has 2 P at 2.20 Å and 1 Ga at 2.21 Å, and one Ga atom has moved 0.9 Å away from it.", "The charge 0 is stable by only 0.11 eV, which is within this method's error, so it may not be stable at all."]}, "run_times": {"this_property": ["Our DFT code, r²SCAN single point (16 atoms, 3×3×3 k-mesh): 6 s on 4 vCPUs (AMD EPYC).", "Our DFT code, HSE06 single point with band energies (16 atoms, 3×3×3 k-mesh, bands at 2 k-points): 29 s on 16 vCPUs (AMD EPYC).", "Our DFT code, r²SCAN single point with band energies (16 atoms, 4×4×4 k-mesh, bands at 4 k-points): 12 s on 4 vCPUs (AMD EPYC).", "Our DFT code, r²SCAN DFPT Γ-point phonons, permittivity and Born charges with their ground state (16 atoms, 4×4×4 k-mesh, 4×4×4 k-mesh for the density and further k-points of its own for the field's response): 49 s on 16 vCPUs (AMD EPYC).", "pydefect, finite-size charge corrections, 20 runs: 2 to 3 s each on 4 vCPUs, summing to 41 s.", "Its runs, timed or not, include those on the perfect crystal, and the semilocal search for the defect's structures."]}}